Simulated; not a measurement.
{"formula": "VO2", "space_group": "C2/m", "property": "lattice thermal conductivity", "of": {"temperature_K": 300}, "method": {"name": "the phonons' Boltzmann equation with three-phonon, four-phonon and isotope scattering but none by spins, and wave-like tunnelling between branches, on forces from r²SCAN+U", "program": "The DFT code, phono3py 4.13 and FourPhonon 1.3, with our own scripts for the force constants", "known_error": "In our test of r²SCAN near 300 K on 44 crystals that are bonded in three dimensions, it lay typically 13% above single crystals' measured values and 50% above polycrystals', and one in ten was off by a factor of 2. None of those was a metal or a magnet, or held hydrogen."}, "notes": ["The conductivity is a mean over directions, for the perfect lattice as it is at 0 K, whether or not that survives to this temperature.", "The force constants were fitted to the forces in 244 randomly displaced supercells, with Born charges found by perturbation theory with PBEsol+U, on the crystal as relaxed in that, with a U of 2.4 eV on V.", "The forces are those of the ferromagnetic state that was calculated, at 0 K. Heat that the spins carry is left out, and so is their scattering of phonons. That scattering would lower the lattice's part, above all where the spins are disordered. In our test at 300 K, MnF₂, MnO and MnTe, and NiO and Fe₂O₃ with a U, came out at 0.7 to 1.4 times their measured conductivities, but Cr₂O₃ at 3.4 times.", "The strongest bonds set the cubic forces' share, which says little of a loosely held atom.", "The carriers' medians are weighted by the heat that each mode carries, and that of the free path needn't be the product of the other two. These medians follow whichever modes still carry the heat, so more scattering can raise them.", "Branches are counted from the lowest at each wavevector.", "The phonons' mesh has 1,950 wavevectors, and a listed mode's share of the heat is that of all its equivalent wavevectors together. The modes nearest Γ also stand for the longer waves that the mesh misses, so their shares, and those of the lowest frequencies, depend on the mesh.", "Tunnelling between branches is in the conductivity, and is left out of the shares of the heat and of the medians.", "The grains' walls are taken to scatter every phonon. The values by axis within one grain include tunnelling.", "An element's sites are numbered in the order in which the structure lists them.", "The heat capacity and the diffusivity too are the vibrations' alone.", "Wavevectors q are in the reciprocal axes of the conventional cell.", "The remaining notes are on the crystal's structure and ground state.", "A crystal with this formula and space group has been made, but this one began from another, predicted structure, and needn't have the same arrangement of atoms.", "r²SCAN+U can choose the wrong magnetic order, or give one to a crystal that really has none.", "A U can give moments to a compound with one d electron that really has none, as it does the metal SrVO₃, and VO₂, whose ions really pair."], "caution": "The crystal's structure or ground state is in some doubt; see the notes after the results.", "structure": {"cell": {"a": 10.151, "b": 3.831, "c": 3.633, "beta": 109.94}, "sites": [["V", "4i", 0.1346, 0, 0.3434], ["O", "4i", 0.0869, 0, 0.8354], ["O", "4i", 0.3286, 0, 0.5717]], "relaxed_in": "r²SCAN+U (U = 1 eV on V)", "starting_structure": "a calculated one from the Alexandria database"}, "values": {"conductivity_W_per_m_K": 20, "conductivity_by_axis_W_per_m_K": {"a": 14, "b": 22, "c": 23}, "principal_conductivities_W_per_m_K": [14, 22, 23], "isotopically_pure_conductivity_W_per_m_K": 20, "conductivity_in_100_nm_grains_W_per_m_K": 13, "conductivity_by_axis_within_one_100_nm_grain_W_per_m_K": {"a": 8.2, "b": 15, "c": 15}, "frequency_below_which_heat_is_carried_in_100_nm_grains_cm-1": {"50%": 141, "90%": 325}, "percent_of_heat_by_the_lowest_three_branches_in_100_nm_grains": 73, "lattice_thermal_diffusivity_mm2_per_s": 7.4, "isochoric_heat_capacity_MJ_per_m3_K": 2.71, "heat_carriers": {"median_free_path_nm": 43, "median_speed_km_per_s": 3.9, "median_lifetime_ps": 9.3, "percent_of_heat_capacity_that_carries_half_the_heat": 1.9}, "frequency_below_which_heat_is_carried_cm-1": {"50%": 106, "90%": 279}, "percent_of_heat_by_frequency_cm-1": {"0 to 50": 19, "50 to 100": 28, "100 to 150": 23, "150 to 200": 12, "200 to 250": 6, "250 to 300": 4, "300 to 350": 4, "over 350": 5}, "percent_of_heat_by_branch": {"1": 31, "2": 31, "3": 20, "4": 4, "5": 3, "6": 2, "7 to 18": 9}, "modes_that_carry_the_most_heat": [{"branch": 1, "at": "q = (1/5, 0, 0)", "equivalent_wavevectors": 2, "frequency_cm-1": 23, "speed_km_per_s": 3.2, "lifetime_ps": 310, "percent_of_heat": 2.0}, {"branch": 2, "at": "q = (0, 1/13, 0)", "equivalent_wavevectors": 2, "frequency_cm-1": 26, "speed_km_per_s": 3.9, "lifetime_ps": 210, "percent_of_heat": 1.9}, {"branch": 2, "at": "q = (1/5, 0, 0)", "equivalent_wavevectors": 2, "frequency_cm-1": 32, "speed_km_per_s": 5.1, "lifetime_ps": 120, "percent_of_heat": 1.9}, {"branch": 1, "at": "q = (0, 1/13, 0)", "equivalent_wavevectors": 2, "frequency_cm-1": 22, "speed_km_per_s": 3.5, "lifetime_ps": 240, "percent_of_heat": 1.8}, {"branch": 1, "at": "q = (0, 0, 1/15)", "equivalent_wavevectors": 2, "frequency_cm-1": 25, "speed_km_per_s": 3.8, "lifetime_ps": 200, "percent_of_heat": 1.6}, {"branch": 2, "at": "q = (1/5, 0, −1/15)", "equivalent_wavevectors": 2, "frequency_cm-1": 29, "speed_km_per_s": 3.7, "lifetime_ps": 180, "percent_of_heat": 1.5}, {"branch": 3, "at": "q = (1/5, 0, 0)", "equivalent_wavevectors": 2, "frequency_cm-1": 50, "speed_km_per_s": 7.8, "lifetime_ps": 35, "percent_of_heat": 1.3}, {"branch": 2, "at": "q = (1/5, 1/13, 0)", "equivalent_wavevectors": 4, "frequency_cm-1": 45, "speed_km_per_s": 5.0, "lifetime_ps": 49, "percent_of_heat": 1.2}], "heat_capacity_weighted_anharmonic_linewidth_percent_of_frequency": 1.5, "cubic_forces_at_classical_thermal_displacements_percent_of_harmonic": 15, "four_phonon_percent_of_heat_carrying_phonons_scattering": 4, "tunnelling_percent_of_conductivity": 2}, "measured": ["Measured on VO2 (P21/c): thermal conductivity 3.5 W/(m K) (polycrystal, 99% dense, 295 K, laser flash)."], "ground_state": {"method": "r²SCAN+U", "program": "dft", "energy_above_hull_meV_per_atom": 18, "magnetic_order": "ferromagnetic"}, "notes_on_the_results": {"notes": ["The direction of the lowest principal value lies 9° from the normal to b and c.", "The conductivity would be 4% higher without four-phonon scattering, and 1% lower in the relaxation-time approximation.", "Our own correction for the longest sound waves, which phono3py's mesh samples poorly, gives 10% of the conductivity.", "By the fitted force constants, the lowest optical mode at Γ is 198 cm⁻¹, moving the atoms mostly along c, with 79% of its kinetic energy on V and 21% on O (15% on O2); and the lowest mode of the waves that double the cell, at the zone-boundary point q = (1, 0, 0), is 76 cm⁻¹, moving the atoms mostly along b, with 61% of its kinetic energy on V and 39% on O (21% on O2 and 18% on O1). A mode can be low because its atoms are heavy, so these shares needn't show which atom is held most loosely.", "A separate calculation of its harmonic spectrum, by frozen waves, found no imaginary mode at its own wavevectors.", "The remaining notes are on the crystal's structure and ground state.", "The crystal lies 18 meV per atom above another structure of this formula, one from our own calculations in space group P2_1/c.", "Another structure of this formula, a measured one (COD 3000344) in space group P2_1/c, lies 9 meV per atom below the crystal.", "The gap depends on the magnetic order: on the k-points of the final runs in r²SCAN+U, an order with opposed spins at +10.1 meV per V has a gap about 0.5 eV wider than the given order's."]}, "run_times": {"this_property": ["Drawing of randomly displaced supercells: 2 s on 4 vCPUs (AMD EPYC).", "r²SCAN+U single point, 194 runs (spin-polarised): from 9 s (24 atoms, 24 k-points) to 40 s (30 atoms, 60 k-points) on 16 vCPUs, summing to 49 min.", "r²SCAN+U single point, 54 runs (18 atoms, spin-polarised): from 25 s (24 k-points) to 40 s (36 k-points) on 4 vCPUs (AMD EPYC), summing to 29 min.", "PBEsol+U single point, 5 runs (6 atoms, spin-polarised): from 5 s (75 k-points, light settings) to 13 s (576 k-points) on 4 vCPUs (AMD EPYC), summing to 36 s.", "PBEsol+U search for the lowest filling of the orbitals, 2 runs (6 atoms, 32 k-points, spin-polarised, light settings): 3 to 5 s each on 4 vCPUs (AMD EPYC).", "PBEsol+U relaxation (6 atoms, 256 k-points, spin-polarised, 7 steps): 18 s on 4 vCPUs (AMD EPYC).", "PBEsol+U single point with band energies (6 atoms, 576 k-points, bands at 434 k-points, spin-polarised): 11 s on 16 vCPUs (AMD EPYC).", "PBEsol+U single point with band energies, 2 runs (6 atoms, 576 k-points, spin-polarised): 15 s (bands at 34 k-points) and 15 s (bands at 20 k-points) on 4 vCPUs (AMD EPYC).", "PBEsol+U DFPT permittivity and Born charges with their ground state (6 atoms, 336 k-points, further k-points of its own for the field's response, spin-polarised): 18 s on 16 vCPUs (AMD EPYC).", "phono3py and FourPhonon, phonon Boltzmann transport with three-phonon scattering and randomly sampled four-phonon processes, after a fit of force constants to given forces (6 atoms, 1,950 three-phonon q-points): 5.6 min on 16 vCPUs (AMD EPYC).", "Together these used 17 vCPU-hours."]}}